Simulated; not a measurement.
{"formula": "Lu2S3", "space_group": "R-3c", "property": "relaxed structure and formation energy", "method": {"name": "r²SCAN", "program": "dft", "known_error": "On compounds other than oxides and halides in our tests, it missed measured formation enthalpies by 0.06 eV per atom and volumes by 1.6% on average. Its competing phases and elements may have used any of our builds. Put on one zero, their energies agreed within 0.13 meV per atom in nine of ten, but about one magnetic run in fifty ended in another state."}, "notes": ["A learned potential took the relaxation's first steps, and DFT finished it. No distortion of lower symmetry was looked for, except any that an order of spins or orbitals brings, so the crystal may be unstable against one.", "The hull is built from a list of measured and predicted phases of these elements, in the same method. Most of those were relaxed by a learned potential and then loosely by DFT, which in a few left the potential's cell as it was.", "The formation energy is relative to hcp Lu (ferromagnetic in r²SCAN, unlike the real metal; the moments lower that metal by about 25 meV per Lu atom) and orthorhombic S₈.", "A real form can lie above another if it is made at high pressure or temperature. DFT can also misrank two forms, as r²SCAN puts rutile above anatase, and hcp Co above bcc.", "The gap in r²SCAN is typically 20 to 30% too narrow, by our tests."], "values": {"formation_energy_eV_per_atom": -2.309, "energy_above_hull_meV_per_atom": 16, "cohesive_energy_eV_per_atom": 5.81, "band_gap_eV": 2.86, "gap_is_direct": false, "least_direct_gap_eV": 3.17, "density_g_per_cm3": 6.26, "volume_Å3_per_atom": 23.68, "magnetic_order": "none", "dimensions_of_bonding": 3, "is_polar": false, "nearest_neighbours_Å": {"Lu–S": 2.65}, "neighbours": {"Lu": "6 S (3 at 2.65 and 3 at 2.72 Å) [LuS₆ octahedron, angles 81 to 100°]", "S": "4 Lu (2 at 2.65 and 2 at 2.72 Å)"}, "shortest_distances_of_other_pairs_Å": {"Lu–Lu": 3.6}, "lowest_mixture_of_other_formulas": [{"formula": "Lu15S22", "space_group": "C2/m", "share_of_atoms": 0.987, "formation_energy_eV_per_atom": -2.291, "structure_is_by_analogy": true}, {"formula": "S", "share_of_atoms": 0.013}], "energy_above_that_mixture_meV_per_atom": -49}, "measured": ["The measured melting point is 2028 K, by differential scanning calorimetry (Andreev et al., Journal of Thermal Analysis and Calorimetry, 2018).", "Measured: band gap 3.18 eV (corundum).", "Measured: band gap 3.2 eV.", "Measured: density 6.26 g/cm³ (rhombohedral, 298 K).", "Measured: density 6.26 g/cm³ (corundum)."], "structure": {"cell": {"a": 6.715, "c": 18.195}, "sites": [["Lu", "12c", 0, 0, 0.1512], ["S", "18e", 0.3045, 0, 0.25]], "relaxed_in": "r²SCAN", "before_relaxation": {"source": "a calculated one from the Materials Project", "space_group": "R-3c", "cell": {"a": 6.7, "c": 18.119}, "sites": [["Lu", "12c", 0, 0, 0.151], ["S", "18e", 0.3041, 0, 0.25]]}}, "notes_on_the_results": {"notes": ["Through its 6 S, Lu shares a face with 1 Lu, edges with 3 Lu, and corners with 9 Lu (Lu–S–Lu 121 to 133°).", "The crystal lies 16 meV per atom above another structure of this formula, one built by analogy with a form of Sc₂S₃, in space group Fddd. That structure has a formation energy of −2.325 eV per atom and 24.0 Å³ per atom, and is listed with 20 atoms in its primitive cell. On its own mesh of k-points, that structure's gap is 2.0 eV in r²SCAN.", "The relaxed crystal is itself among the listed phases, one from the Materials Project, and the Materials Project or the COD lists a sample in its space group.", "No moments survive from a start with parallel spins.", "The band gap is indirect, from Γ to a point near k = (0.28, 0.33, 0.11). The least direct gap lies at Γ. Here k is in the reciprocal axes of the conventional cell."]}, "run_times": {"relaxation_and_ground_state": ["r²SCAN single point, 2 runs (10 atoms): 7 s (50 k-points, spin-polarised) and 8 s (196 k-points) on 4 vCPUs (AMD EPYC 9R45).", "r²SCAN relaxation (10 atoms, 50 k-points, 5 steps): 4 s on 4 vCPUs (AMD EPYC 9R45).", "r²SCAN single point with band energies, 2 runs (10 atoms, 50 k-points, bands at 33 k-points): 7 to 11 s each on 4 vCPUs.", "Together these used 2.5 vCPU-minutes."]}}